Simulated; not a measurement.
{"material": "amorphous SiO₂/largely crystalline HfO₂ with an oxide layer of C, at 3.6×10¹⁴ cations/cm²", "family": "thinner and thicker dipole layers between amorphous silica and largely crystalline hafnia", "design": {"dopant": "C", "codopant": null, "share": 50, "cations": 4}, "added_cations_1e14_per_cm2": {"C": 3.63}, "method": "Learned potentials made this structure. NEP89 quenched the two films, and PET-MAD relaxed them, and then, with every mass set to 25 u, melted the middle of the stack at 5000 K, held it at 3200 K for 4.5 ps, cooled it to 1400 K in 9 ps and then to 100 K, and relaxed it. r²SCAN at 500 eV (PAW, Γ point, dipole correction) then relaxed it for up to 12 steps, towards 0.12 eV/Å. Atoms tagged 0 stayed where the potentials put them, and those tagged 2 moved as one body. The undoped stacks' and crystalline oxides' values were calculated beforehand in the DFT code, with the same PAW files. A threshold shift is the vacuum step of a blank, which is the same stack with a layer of HfO₂, less this stack's. In trials with C alone, at eight cations a cell, no chain of bonds joined the silica to the hafnia in 12 of 16 cells. The shift of such a cell is that of two separate faces with the oxide between them, and not of a bonded gate stack. About half of the carbon was free CO₂. The blank's layer has as many cations as this one. What HSE06 adds to the blank is taken from a blank with eight. No cell was tested for whether bonds still join the silica to the hafnia.", "check_against_measurements": "At this dose the method failed its check. With La, Al and Y, mean shifts from the blank were 0.165 V off, where predicting no shift gives 0.166, though the three came out in the measured order. From the stack with no layer, which wasn't the check's zero, they were 0.05 V off. The measured values were interpolated or scaled from other doses, and the other elements and quantities are unchecked at this one. No measured shift was compared for C.", "limits": "There is no silicon channel, gate metal or fixed charge, and the layer was put at the interface by hand. The potentials have no explicit long-range electrostatics. PET-MAD's energies favour large dipoles more than r²SCAN's do, so it probably exaggerates differences between layers. The slab's free faces can set its gap. The melt's height is fixed by an assumed volume for each oxide, which the added thickness mostly repeats.", "note": "This is one small glass. Its step scatters from glass to glass by 0.6 to 1.2 V, depending on the layer, so only the mean of many is a prediction. A state's shares are as the DFT code divides it among the atoms, and another division would give other shares.", "zero_of_the_shifts": "The blank only adds HfO₂ to HfO₂, which should shift nothing, yet its vacuum step lies 0.21 ± 0.05 V from that of the stack with no layer, for an unknown cause. So the zero of these shifts is unsure by about that much, and those from the blank were mostly more negative than the measured ones.", "r2SCAN": {"vacuum_step_hafnia_less_silica_eV": -1.897, "slab_gap_eV": 4.255, "highest_filled_state_shares": {"Si": 0.01, "O": 0.95, "Hf": 0.04, "C": 0.0}, "lowest_empty_state_shares": {"Si": 0.0, "O": 0.41, "Hf": 0.59, "C": 0.0}, "threshold_shift_V": 0.83, "largest_force_left_eV_per_angstrom": 0.27, "dopants": {"C": {"effective_coordination_number": 2.47, "oxygen_bond_angstrom": 1.216, "share_of_its_oxygens_on_Si": 0.1, "share_of_its_oxygens_on_Hf": 0.5}}, "Si_O_Si_bridges": 46, "oxygens_on_one_Si": 4, "O_O_bonds": 0}, "structure_from_the_learned_potentials": {"cell_angstrom": [10.5, 10.5, 28.0], "elements": "Si Si Si O O Si O Si O O O O O Si O Si O Si O O O Si O O Si O O O O O Si Si Si O Si Si O Si O O O O Si O Si O O O O O Si Si O O O Si Si O O O Si O O Si O O O O O O O O Hf O O O Hf O O O O O O O O O O O Hf Hf O O O O Hf O Hf Hf Hf Hf Hf O O O O Hf O Hf O Hf Hf O O O O Hf O O Hf O Hf Hf Hf O O Hf Hf O Hf Hf O O O O Hf O O O O O O O O O C O C C O O O O C O O O", "tags": "100000100111101010100010000011111100110000011010001111111110111101101000122212212212222111111221112121211212122211211122211221112212212111221221111111111111", "positions_angstrom": [[4.321, 6.342, 11.73], [4.351, 6.326, 8.678], [2.448, 8.462, 7.83], [2.838, 4.144, 5.99], [7.627, 9.33, 5.132], [5.653, 1.527, 7.579], [5.251, 0.605, 8.837], [7.677, 0.293, 5.826], [6.146, 0.677, 6.26], [0.739, 4.538, 12.641], [7.58, 7.644, 12.265], [3.851, 6.361, 10.19], [4.036, 7.778, 12.379], [7.079, 5.138, 5.932], [7.584, 9.868, 10.918], [1.261, 4.443, 6.239], [2.092, 3.965, 10.091], [0.442, 7.311, 6.18], [5.659, 9.662, 12.661], [1.574, 8.473, 6.446], [0.241, 3.421, 5.438], [9.214, 2.897, 5.754], [8.547, 5.14, 12.088], [8.537, 1.519, 5.095], [8.112, 7.9, 5.762], [5.745, 7.101, 8.52], [7.882, 7.853, 7.383], [10.353, 6.924, 7.631], [10.019, 3.964, 10.26], [9.91, 10.46, 11.815], [0.126, 7.576, 9.135], [9.121, 10.113, 10.432], [7.479, 6.226, 11.47], [0.533, 6.214, 9.92], [7.291, 6.694, 8.372], [4.309, 4.074, 6.668], [8.021, 9.733, 13.607], [7.134, 9.204, 12.304], [3.362, 9.729, 8.177], [4.557, 2.524, 6.98], [8.149, 4.062, 5.37], [8.451, 0.153, 7.244], [8.473, 1.536, 8.112], [9.584, 8.666, 9.778], [3.83, 0.165, 9.456], [7.405, 5.312, 7.524], [1.453, 8.476, 9.089], [3.285, 7.091, 7.744], [7.002, 2.208, 8.182], [9.685, 7.836, 5.328], [4.073, 9.39, 12.406], [9.823, 4.086, 11.888], [7.849, 6.448, 9.88], [3.356, 5.398, 12.567], [9.49, 2.595, 12.47], [0.078, 1.34, 12.402], [2.345, 2.538, 10.828], [9.104, 0.947, 9.498], [1.018, 1.704, 11.135], [4.376, 4.826, 8.102], [2.324, 4.284, 13.1], [5.902, 5.827, 11.704], [2.888, 2.93, 12.326], [0.766, 4.652, 9.458], [0.984, 4.418, 7.859], [3.154, 1.611, 9.781], [3.797, 9.87, 10.859], [9.368, 2.627, 7.352], [0.862, 1.18, 13.808], [7.318, 6.586, 5.197], [1.026, 5.926, 5.602], [5.529, 4.662, 5.742], [3.878, 9.878, 18.509], [3.775, 6.328, 21.082], [6.262, 1.082, 22.841], [3.775, 9.828, 21.084], [6.2, 2.909, 18.745], [6.305, 6.328, 20.884], [1.058, 6.324, 20.906], [5.063, 8.139, 19.235], [6.262, 4.58, 22.839], [3.463, 1.074, 22.902], [4.944, 2.903, 17.143], [8.702, 8.076, 22.905], [1.017, 4.575, 22.862], [6.262, 8.085, 22.834], [9.032, 2.821, 21.09], [3.634, 10.429, 16.596], [9.239, 0.969, 17.154], [5.695, 6.139, 18.572], [5.878, 9.827, 17.431], [7.24, 4.704, 18.307], [2.186, 2.376, 16.745], [6.304, 9.835, 20.88], [2.314, 6.325, 22.485], [3.163, 10.032, 13.568], [0.678, 9.743, 18.705], [1.394, 2.476, 18.561], [10.15, 1.073, 21.385], [5.371, 1.083, 16.276], [7.555, 9.826, 22.469], [7.488, 7.324, 18.407], [1.059, 9.826, 20.904], [5.058, 1.057, 19.249], [4.919, 4.472, 19.344], [2.314, 2.824, 22.485], [8.82, 9.843, 18.29], [10.147, 4.573, 21.387], [8.556, 10.291, 15.613], [7.555, 6.326, 22.472], [2.314, 9.825, 22.485], [9.031, 9.824, 21.088], [10.381, 7.952, 19.34], [2.188, 4.528, 18.206], [6.307, 2.824, 20.882], [3.366, 4.107, 16.523], [7.272, 1.695, 17.549], [7.828, 6.81, 15.751], [7.555, 2.822, 22.471], [3.462, 8.075, 22.901], [4.893, 4.578, 21.366], [1.336, 6.447, 18.753], [8.989, 5.902, 17.927], [1.059, 2.82, 20.903], [3.778, 2.827, 21.086], [7.052, 9.233, 18.856], [2.431, 0.776, 15.04], [2.333, 8.438, 18.54], [4.892, 8.079, 21.363], [4.894, 1.078, 21.365], [0.573, 0.092, 16.857], [1.018, 8.077, 22.862], [8.701, 4.572, 22.903], [10.187, 5.027, 19.238], [10.148, 8.076, 21.387], [6.078, 4.032, 14.523], [2.336, 0.675, 18.94], [10.332, 1.165, 19.205], [1.018, 1.077, 22.862], [8.704, 1.072, 22.904], [4.523, 5.774, 17.045], [9.032, 6.325, 21.093], [3.461, 4.577, 22.9], [0.219, 6.608, 17.208], [6.826, 7.016, 15.199], [4.094, 1.792, 14.918], [7.733, 10.406, 14.679], [6.102, 3.434, 13.522], [5.83, 7.244, 14.669], [6.675, 0.611, 14.753], [9.182, 4.61, 16.28], [6.132, 2.843, 12.535], [9.477, 3.4, 16.368], [9.177, 2.497, 15.553], [10.053, 2.936, 17.499], [2.528, 4.286, 14.713]]}, "structure_after_r2SCAN": {"cell_angstrom": [10.5, 10.5, 28.0], "elements": "Si Si Si O O Si O Si O O O O O Si O Si O Si O O O Si O O Si O O O O O Si Si Si O Si Si O Si O O O O Si O Si O O O O O Si Si O O O Si Si O O O Si O O Si O O O O O O O O Hf O O O Hf O O O O O O O O O O O Hf Hf O O O O Hf O Hf Hf Hf Hf Hf O O O O Hf O Hf O Hf Hf O O O O Hf O O Hf O Hf Hf Hf O O Hf Hf O Hf Hf O O O O Hf O O O O O O O O O C O C C O O O O C O O O", "tags": "100000100111101010100010000011111100110000011010001111111110111101101000122212212212222111111221112121211212122211211122211221112212212111221221111111111111", "positions_angstrom": [[4.328, 6.166, 11.691], [4.351, 6.326, 8.678], [2.448, 8.462, 7.83], [2.838, 4.144, 5.99], [7.627, 9.33, 5.132], [5.653, 1.527, 7.579], [5.288, 0.573, 8.826], [7.677, 0.293, 5.826], [6.146, 0.677, 6.26], [0.702, 4.408, 12.561], [7.443, 7.51, 12.165], [3.82, 6.307, 10.175], [4.181, 7.6, 12.368], [7.079, 5.138, 5.932], [7.52, 9.728, 10.725], [1.261, 4.443, 6.239], [2.072, 3.881, 10.063], [0.442, 7.311, 6.18], [5.637, 9.592, 12.577], [1.574, 8.473, 6.446], [0.241, 3.421, 5.438], [9.214, 2.897, 5.754], [8.516, 5.025, 12.047], [8.537, 1.519, 5.095], [8.112, 7.9, 5.762], [5.745, 7.101, 8.52], [7.882, 7.853, 7.383], [10.353, 6.924, 7.631], [9.989, 3.907, 10.19], [9.866, 10.343, 11.697], [0.152, 7.527, 9.13], [9.074, 10.03, 10.321], [7.434, 6.072, 11.405], [0.544, 6.167, 9.924], [7.291, 6.694, 8.372], [4.309, 4.074, 6.668], [8.055, 9.638, 13.324], [7.07, 9.083, 12.115], [3.362, 9.729, 8.177], [4.557, 2.524, 6.98], [8.149, 4.062, 5.37], [8.451, 0.153, 7.244], [8.473, 1.536, 8.112], [9.567, 8.597, 9.7], [3.879, 0.104, 9.443], [7.405, 5.312, 7.524], [1.47, 8.438, 9.101], [3.285, 7.091, 7.744], [7.002, 2.208, 8.182], [9.685, 7.836, 5.328], [4.077, 9.204, 12.306], [9.782, 3.978, 11.816], [7.858, 6.368, 9.852], [3.315, 5.261, 12.513], [9.44, 2.479, 12.362], [0.015, 1.222, 12.272], [2.315, 2.439, 10.766], [9.089, 0.924, 9.485], [0.977, 1.61, 11.029], [4.376, 4.826, 8.102], [2.278, 4.134, 13.008], [5.879, 5.584, 11.608], [2.867, 2.79, 12.257], [0.76, 4.61, 9.447], [0.984, 4.418, 7.859], [3.184, 1.525, 9.778], [3.83, 9.698, 10.771], [9.368, 2.627, 7.352], [0.773, 0.99, 13.674], [7.318, 6.586, 5.197], [1.026, 5.926, 5.602], [5.529, 4.662, 5.742], [3.883, 9.332, 18.164], [3.776, 5.753, 20.692], [6.263, 0.507, 22.451], [3.776, 9.253, 20.694], [6.366, 2.462, 18.419], [6.305, 5.754, 20.495], [1.058, 5.749, 20.516], [5.101, 7.592, 18.85], [6.262, 4.005, 22.449], [3.463, 0.5, 22.512], [5.132, 2.412, 16.839], [8.702, 7.501, 22.515], [1.017, 4.0, 22.472], [6.263, 7.51, 22.445], [9.032, 2.246, 20.7], [3.598, 9.925, 16.285], [9.27, 0.456, 16.881], [5.756, 5.632, 18.189], [5.885, 9.322, 17.038], [7.346, 4.219, 17.983], [2.196, 1.872, 16.489], [6.304, 9.26, 20.491], [2.314, 5.751, 22.095], [3.068, 9.761, 13.411], [0.685, 9.14, 18.307], [1.405, 1.955, 18.284], [10.15, 0.498, 20.995], [5.271, 0.61, 15.977], [7.555, 9.252, 22.079], [7.501, 6.843, 17.926], [1.059, 9.252, 20.514], [5.019, 0.468, 18.871], [4.992, 3.95, 18.975], [2.314, 2.249, 22.095], [8.934, 9.221, 17.913], [10.147, 3.998, 20.997], [8.423, 9.763, 15.431], [7.555, 5.751, 22.082], [2.314, 9.251, 22.096], [9.032, 9.249, 20.698], [10.355, 7.304, 18.924], [2.289, 3.936, 17.96], [6.307, 2.25, 20.492], [3.461, 3.538, 16.216], [7.433, 1.06, 17.529], [8.461, 6.561, 15.306], [7.555, 2.248, 22.081], [3.462, 7.501, 22.511], [4.894, 4.003, 20.976], [1.459, 5.849, 18.391], [9.113, 5.469, 17.606], [1.06, 2.245, 20.513], [3.778, 2.252, 20.696], [7.084, 8.762, 18.429], [2.259, 0.373, 14.908], [2.34, 7.849, 18.201], [4.893, 7.504, 20.973], [4.895, 0.503, 20.975], [0.642, -0.435, 16.452], [1.018, 7.502, 22.472], [8.701, 3.998, 22.513], [10.237, 4.446, 18.87], [10.148, 7.501, 20.997], [5.86, 3.599, 14.048], [2.304, 0.1, 18.594], [10.327, 0.594, 18.831], [1.019, 0.502, 22.472], [8.705, 0.497, 22.514], [4.536, 5.238, 16.721], [9.032, 5.75, 20.703], [3.461, 4.002, 22.51], [0.382, 5.986, 16.833], [7.388, 6.934, 15.048], [3.964, 1.487, 14.776], [7.721, 10.131, 14.462], [5.952, 2.996, 13.053], [6.317, 7.3, 14.812], [6.742, 0.433, 14.569], [9.193, 4.1, 15.986], [6.057, 2.405, 12.066], [9.458, 2.885, 16.075], [9.035, 1.977, 15.31], [10.135, 2.413, 17.138], [2.456, 4.039, 14.604]]}, "run_times": ["melt and quench of 2 cells with the learned potential PET-MAD, 64 runs (156 atoms): 2,138 to 4,787 s each on 4 vCPUs (AMD EPYC, Intel Xeon).", "r²SCAN relaxation, 121 runs (156 atoms): 128 to 679 s each on 16 vCPUs (AMD EPYC, Intel Xeon).", "HSE06 single point, 3 runs (156 atoms): 426 to 552 s each on 16 vCPUs (AMD EPYC)."]}